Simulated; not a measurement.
{"series": "Knocking Al, kicked with any ligands of its own, off bare Al(100), along the normal, after a modification (added Cl)", "what_changes": "the coverage, and with it the site", "about": "These values are gathered from the members' own records, and the series may have further members that aren't given here. A pair of members is compared in the methods that have both. The methods disagree on it if two put it in opposite orders, each by more than any stated margin, and it's otherwise too close to tell if one is within that margin. Signs are counted likewise. A percentage is null where the mean size is within the margin. Agreement between methods doesn't show that they're right.", "quantities": [{"quantity": "the least kick that takes it off, in eV", "methods_and_checks": ["Molecular dynamics in r²SCAN in VASP, on few k-points, with each threshold found to within 3%. Where surfaces are compared, each has one site, chosen for its few bonds to the host, and beside a foreign atom if any is. It needn't be the easiest site. A group's atoms all get the same velocity, and the threshold for a recoil of just one of them could be quite different. A sample was searched again in other functionals. Three thresholds in r²SCAN were checked against electron-beam damage. A threshold's largest part is the energy to free an atom, which was checked by 24 elements' cohesive energies, without zero-point or spin–orbit terms. In r²SCAN those are a mean of 0.36 eV (6%) off, and the differences between elements 0.51 eV (25%), of which 94% have the right sign. The three thresholds meet the marks that were set beforehand, but those differences miss theirs, of 20%, so a comparison between elemental solids is rough."], "members": [{"member": "none: Al from atom 64, with 8 bonds to Al", "r²SCAN": 4.33}, {"member": "4 in the cell, or 3.1 per nm²: AlCl from atom 69, with 3 bonds to Al and Cl", "r²SCAN": 4.88}, {"member": "8 in the cell, or 6.3 per nm²: AlCl₂ from atom 75, with 2 bonds to Cl", "note": "AlCl₃ leaves.", "r²SCAN": 2.73}, {"member": "16 in the cell, or 12.6 per nm²: AlCl₂ from atom 54, with 2 bonds to Cl", "note": "AlCl₃ leaves.", "r²SCAN": 3.24}, {"member": "24 in the cell, or 18.9 per nm²: AlCl₂ from atom 61, with 2 bonds to Cl", "note": "AlCl₃ leaves. Its own record lists doubts.", "r²SCAN": 2.29}]}, {"quantity": "the frozen removal energy, in eV", "methods_and_checks": ["In VASP, on few k-points. The energy to take the kicked atoms far away with every atom frozen, theirs and the slab's, as single points on the r²SCAN structure. The slab and the free atoms are each neutral, and each the lowest that a few starting spins led to. The other methods start from r²SCAN's electronic states, and only rVV10 has long-range dispersion. Nothing relaxes, so it's more than a desorption energy. It can't be measured."], "members": [{"member": "none: Al from atom 64, with 8 bonds to Al", "r²SCAN": 4.2, "r²SCAN+rVV10": 4.36, "PBEsol": 4.42, "RPBE": 3.66}, {"member": "4 in the cell, or 3.1 per nm²: AlCl from atom 69, with 3 bonds to Al and Cl", "r²SCAN": 3.01, "r²SCAN+rVV10": 3.2, "PBEsol": 2.95, "RPBE": 2.21}, {"member": "8 in the cell, or 6.3 per nm²: AlCl₂ from atom 75, with 2 bonds to Cl", "r²SCAN": 3.13, "r²SCAN+rVV10": 3.39, "PBEsol": 3.16, "RPBE": 2.41}, {"member": "16 in the cell, or 12.6 per nm²: AlCl₂ from atom 54, with 2 bonds to Cl", "r²SCAN": 2.96, "r²SCAN+rVV10": 3.33, "PBEsol": 2.92, "RPBE": 2.0}, {"member": "24 in the cell, or 18.9 per nm²: AlCl₂ from atom 61, with 2 bonds to Cl", "note": "Its own record lists doubts.", "r²SCAN": 2.4, "r²SCAN+rVV10": 2.78, "PBEsol": 2.41, "RPBE": 1.44}], "agreement": {"margin": 0.1, "all methods": {"on_each_member's_sign": {"agree": 5, "disagree": 0}, "on_each_pair's_order": {"agree": 8, "disagree": 1, "too_close_to_tell": 1}}, "r²SCAN+rVV10 against r²SCAN": {"on_each_member's_sign": {"agree": 5, "disagree": 0}, "on_each_pair's_order": {"agree": 8, "disagree": 0, "too_close_to_tell": 2}, "mean_difference": 0.272, "mean_absolute_difference_as_percent_of_the_mean_size": 8.7, "mean_absolute_difference_in_changes_between_members_as_percent_of_their_mean_size": 16.4}, "PBEsol against r²SCAN": {"on_each_member's_sign": {"agree": 5, "disagree": 0}, "on_each_pair's_order": {"agree": 9, "disagree": 0, "too_close_to_tell": 1}, "mean_difference": 0.032, "mean_absolute_difference_as_percent_of_the_mean_size": 2.3, "mean_absolute_difference_in_changes_between_members_as_percent_of_their_mean_size": 16.7}, "RPBE against r²SCAN": {"on_each_member's_sign": {"agree": 5, "disagree": 0}, "on_each_pair's_order": {"agree": 9, "disagree": 0, "too_close_to_tell": 1}, "mean_difference": -0.796, "mean_absolute_difference_as_percent_of_the_mean_size": 25.4, "mean_absolute_difference_in_changes_between_members_as_percent_of_their_mean_size": 28.6}}}]}